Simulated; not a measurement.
{"formula": "OsBr2F2", "space_group": "Cmmm", "property": "relaxed structure and formation energy", "method": {"name": "r²SCAN+rVV10", "program": "dft", "known_error": "On crystals of molecules or chains in our tests, it missed measured formation enthalpies by 0.07 eV per atom and volumes by 3% on average; but in 131 F-rich crystals, r²SCAN+rVV10, mostly without a U, made every volume smaller than the measured one, by 6% on average. Its competing phases and elements may have used any of our builds. Put on one zero, their energies agreed within 0.13 meV per atom in nine of ten, but about one magnetic run in fifty ended in another state."}, "notes": ["The values with spin–orbit coupling rest on a further run, with no atom moved and the spins started along c. All the others leave it out.", "The hull is built from a list of measured and predicted phases of these elements, in the same method. Most of those were relaxed by a learned potential and then loosely by DFT, which in a few left the potential's cell as it was.", "In our tests the cohesive energies of 22 transition metals missed by 0.4 eV per atom on average, and a compound carries its elements' errors in proportion.", "The formation energy is relative to hcp Os, solid Br₂ and F₂ molecules.", "Our list of phases has no other structure of this formula, so none was compared.", "Its gap is called direct or indirect in the zone of the magnetic cell, which is twice as large as the crystal's primitive cell and folds its bands.", "Without a U, the gap in r²SCAN+rVV10 of a compound with moments on an open d shell can be several times too narrow.", "The magnetic orders were compared without spin–orbit coupling, which is strong on Os, and can change which is lowest.", "r²SCAN+rVV10 can choose the wrong magnetic order, or give one to a crystal that really has none."], "caution": "Some of these results are doubtful; see the notes after them.", "values": {"formation_energy_eV_per_atom": -1.089, "energy_above_hull_meV_per_atom": 0, "cohesive_energy_eV_per_atom": 3.76, "band_gap_eV": 1.3, "gap_is_direct": true, "least_direct_gap_eV": 1.3, "density_g_per_cm3": 6.57, "volume_Å3_per_atom": 19.62, "magnetic_order": "antiferromagnetic", "kind_of_order_is_decided_in_this_method": true, "net_moment_μB_per_formula_unit": 0.0, "formation_energy_with_spin_orbit_eV_per_atom": -1.094, "band_gap_with_spin_orbit_eV": 1.24, "dimensions_of_bonding": 1, "is_polar": false, "nearest_neighbours_Å": {"Os–F": 1.89, "Os–Br": 2.5}, "neighbours": {"Os": "2 F at 1.89 Å (180° apart) and 4 Br at 2.50 Å [OsF₂Br₄ octahedron, angles 84 to 96°]", "Br": "2 Os at 2.50 Å (96° apart)", "F": "1 Os at 1.89 Å"}, "shortest_distances_of_other_pairs_Å": {"Os–Os": 3.71}, "lowest_mixture_of_other_formulas": [{"formula": "OsBr4", "space_group": "Cmmm", "share_of_atoms": 0.5, "formation_energy_eV_per_atom": -0.218, "structure_is_by_analogy": true}, {"formula": "OsF5", "space_group": "P2_1/c", "share_of_atoms": 0.48, "formation_energy_eV_per_atom": -1.945, "structure_is_from": "the Materials Project"}, {"formula": "Os", "share_of_atoms": 0.02}], "energy_above_that_mixture_meV_per_atom": -46}, "structure": {"cell": {"a": 7.464, "b": 7.078, "c": 3.713}, "sites": [["Os", "2a", 0, 0, 0], ["Br", "4j", 0, 0.2361, 0.5], ["F", "4g", 0.2537, 0, 0]], "relaxed_in": "r²SCAN+rVV10", "before_relaxation": {"source": "a calculated one, made by putting other elements into a structure from the Materials Project or the Crystallography Open Database and relaxing it with the learned potential PET-OMat", "space_group": "Cmmm", "cell": {"a": 8.235, "b": 8.84, "c": 3.761}, "sites": [["Os", "2a", 0, 0, 0], ["Br", "4j", 0, 0.1909, 0.5], ["F", "4g", 0.2313, 0, 0]]}}, "notes_on_the_results": {"notes": ["DFT reaches this structure both by itself and after a learned potential has taken the relaxation's first steps. No distortion of lower symmetry was looked for, except any that an order of spins or orbitals brings, so the crystal may be unstable against one.", "Through its 4 Br and 2 F, Os shares edges with 2 Os.", "The strongest bonds, judged by their lengths, form chains, and the shortest contact between those is Br–F at 3.21 Å.", "The relaxed crystal is itself among the listed phases, one from OQMD.", "By the formula's charges, its Os has four 5d electrons, and in an octahedron spin–orbit coupling usually leaves such an ion with no moment (J = 0). So the real crystal may well have no moments on Os, and no order of them. In our tests K₂OsBr₆ and Ba₂YIrO₆ kept their moments even with the coupling, though both are really non-magnetic (Warzanowski et al., doi:10.1103/PhysRevB.108.125120, 2023; and Hammerath et al., arXiv:1707.06027, 2017)."]}, "run_times": {"relaxation_and_ground_state": ["r²SCAN+rVV10 single point, 18 runs: from 4 s (5 atoms, 96 k-points, spin-polarised) to 20 s (10 atoms, 96 k-points, spin-polarised, light settings) on 4 vCPUs, summing to 3.2 min.", "r²SCAN+rVV10 single point, 2 runs (spin-polarised, light settings): 3 s (10 atoms, 96 k-points) and 5 s (20 atoms, 48 k-points) on 16 vCPUs (AMD EPYC).", "r²SCAN+rVV10 relaxation, 6 runs (spin-polarised): from 7 s (5 atoms, 90 k-points, 2 steps) to 19 s (10 atoms, 192 k-points, 2 steps) on 4 vCPUs (Intel Xeon 6975P-C), summing to 84 s.", "r²SCAN+rVV10 single point with band energies, 3 runs (10 atoms, spin-polarised): from 8 s (32 k-points, bands at 10 k-points) to 33 s (192 k-points, bands at 57 k-points) on 4 vCPUs (Intel Xeon), summing to 60 s.", "r²SCAN+rVV10+SOC single point with band energies (10 atoms, 32 k-points, bands at 10 k-points): 21 s on 4 vCPUs (Intel Xeon 6975P-C).", "Together these used 26 vCPU-minutes."]}}